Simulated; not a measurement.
{"formula": "Y4COS2", "space_group": "P2/m", "property": "optical response and colour of a metal", "method": {"name": "r²SCAN", "program": "dft", "known_error": "In our tests on 21 metals, its reflectance near 633 nm missed the measured one by 4 percentage points in the median, but by 19 to 28 in copper, TiN and AuAl₂, and in an earlier test by 38 in VN."}, "notes": ["The spectrum is that of independent particles, without local fields or spin–orbit coupling. The free electrons' damping isn't calculated, but taken as 0.1 eV. The transitions between bands are smeared by 0.1 eV, and their lifetimes, which would smooth peaks and dips, are left out.", "A reflectance is a flat surface's at normal incidence, and the colour is that of its mirror reflection in daylight. They and ε are means over polarisations. The film is free-standing and has that mean ε, and the sunlight is AM1.5G. The sphere is far smaller than the wavelength, and a value for a range is a mean over photon energy. The dip is the lowest clear local minimum from 390 to 750 nm, and its place is only rough.", "The lowest plasmon is taken as the first energy at which ε₁ rises through zero with an ε₂ under 2, or under 5 if that zero is sharp. The strongest peak of energy loss can lie far higher."], "structure": {"cell": {"a": 6.327, "b": 3.677, "c": 6.581, "beta": 108.7}, "sites": [["Y", "2m", 0.2538, 0, 0.785], ["Y", "2n", 0.2334, 0.5, 0.2128], ["C", "1a", 0, 0, 0], ["O", "1e", 0.5, 0.5, 0], ["S", "1f", 0, 0.5, 0.5], ["S", "1g", 0.5, 0, 0.5]], "relaxed_in": "r²SCAN", "starting_structure": "a calculated one from the Alexandria database"}, "values": {"unscreened_plasma_energy_of_free_electrons_eV": 3.95, "least_unscreened_plasma_energy_over_polarisations_eV": 3.73, "polarisation_of_plasmon_and_onset": "in the direction in which the crystal conducts best", "lowest_plasmon_eV": 2.0, "interband_onset_eV": null, "width_of_clear_window_above_plasmon_eV": 0.0, "reflectance_percent": {"450 nm": 22, "550 nm": 17, "633 nm": 26, "650 nm": 32}, "permittivity_at_633_nm": {"ε1": -0.19, "ε2": 2.7}, "dip_in_reflectance": {"wavelength_nm": 580, "reflectance_percent": 15}, "interband_ε2": {"0.5 eV": 24, "0.75 eV": 15, "1 eV": 13, "1.25 eV": 7.1, "1.5 eV": 5.3, "2 eV": 2.4, "3 eV": 3.5, "5 eV": 4.1}, "plasmonic_quality_−ε1/ε2_at_633_nm": 0.07, "colour_CIELAB": {"L*": 50, "a*": 5, "b*": -7, "C*": 8}, "sunlight_absorbed_by_an_opaque_piece_percent": 54, "daylight_through_a_10_nm_film_percent": 71, "width_of_hyperbolic_range_eV": 0.0, "absorption_of_a_small_sphere_in_water_um2_per_um3": {"400 to 700 nm": 24, "700 to 1350 nm": 19}, "mean_interband_ε2_from_800_to_2500_nm": 12}, "ground_state": {"method": "r²SCAN", "program": "dft", "energy_above_hull_meV_per_atom": 70, "magnetic_order": "none"}, "notes_on_the_results": {"notes": ["The free electrons' plasma energy is 3.95 eV (4.2 nearly perpendicular to the bc plane, 3.9 along b and 3.7 at 5° from c). The plasmon is given for light polarised in the direction in which the crystal conducts best. With the transitions between bands, the lowest plasmon lies at 2.00 eV, where that polarisation's ε₁ rises through zero and ε₂, with the free electrons' part, is 2.0.", "Up to 8 eV, the mean ε₂ of the transitions between bands has a local peak of 4.7 at 2.6 eV. For light polarised in the direction in which the crystal conducts best, the ε₂ of the transitions between bands is already over 1 at 0.3 eV, the lowest energy that is looked at, so no onset is given. It is over 1 at the plasmon, so no clear window, in which it would stay under 1, opens there.", "At 633 nm, by axis, ε is −0.81 + 2.8i along b, −0.76 + 2.5i at 7° from a and 1.0 + 2.8i nearly perpendicular to the ab plane. Depending on the polarisation, the reflectance runs from 18 to 31%, a contrast of 13 points.", "Between 0.5 and 5 eV, a small sphere of it in water absorbs with its most prominent peak at 1.78 eV, where its cross-section for each volume is 48 μm² per μm³ and ε is −2.9 + 3.3i for the polarisation that absorbs most. The sphere's plasmon needs ε₁ near −3.5 and a small ε₂.", "From 7.60 eV to 8 eV, the highest that is looked at, ε₁ is negative for one polarisation and positive for another, and that is the widest of several such stretches. But to count as hyperbolic it has to be larger in size than ε₂ in both, and no such range is 0.05 eV wide. Within that stretch it comes nearest at 7.99 eV, where ε is −0.47 + 6.4i at 7° from c and 0.81 + 6.1i nearly perpendicular to the bc plane."]}, "run_times": {"this_property": ["r²SCAN single point with independent-particle optics (8 atoms, 384 k-points, 192-point k-mesh for the optics, 97 bands, k·p interpolation between the k-points): 71 s on 4 vCPUs (AMD EPYC)."]}}